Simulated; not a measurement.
{"formula": "CdIn4P4Se", "space_group": "R3m", "property": "surface energy and band edges", "of": {"face": "(0 0 0 1)", "terminations": ["half a plane of Se, with Cd at 1.12 Å beneath it as cut", "half a plane of Se, with In at 2.61 Å beneath it as cut"]}, "method": {"name": "r²SCAN+rVV10 on a slab, with HSE06 for the band edges that are marked so", "program": "dft", "known_error": "We haven't tested such a face's values against measurement."}, "notes": ["The surface stress is rough: in our test on one face of a metal, it went from 0.8 to 1.9 N/m with the mesh and the thickness.", "The cut leaves half of one plane on each side, and a face that ends in a whole plane can have very different values.", "The cut breaks 9.9 Cd–Se (2.66 Å) and 3.3 In–Se (2.61 Å) bonds per nm², for the two new faces together.", "The slab's two sides differ, so its energy and stress are their means, and any pair of numbers is in the order of the terminations.", "The slab is bare and stoichiometric. A learned potential (PET-OMat) chose its cut and starting positions, from which r²SCAN+rVV10 relaxed it, with its middle held. A reconstruction may have been missed."], "caution": "Some of these results are doubtful; see the notes after them.", "structure": {"cell": {"a": 4.178, "c": 51.618}, "sites": [["Cd", "3a", 0, 0, 0], ["In", "3a", 0, 0, 0.1957], ["In", "3a", 0, 0, 0.3977], ["In", "3a", 0, 0, 0.5945], ["In", "3a", 0, 0, 0.7967], ["P", "3a", 0, 0, 0.0484], ["P", "3a", 0, 0, 0.2455], ["P", "3a", 0, 0, 0.4475], ["P", "3a", 0, 0, 0.8464], ["Se", "3a", 0, 0, 0.645]], "relaxed_in": "r²SCAN+rVV10", "starting_structure": "a calculated one, made by putting other elements into a structure from the Materials Project or the Crystallography Open Database and relaxing it with the learned potential PET-OMat", "slab": {"atoms": 40, "thickness_A": 34.4, "surface_cell": {"a": 4.18, "b": 7.24, "gamma": 90.0}}}, "values": {"mean_surface_energy_J_per_m2": 1.17, "ionisation_energy_eV": null, "electron_affinity_eV": null, "mean_tensile_surface_stress_averaged_over_directions_N_per_m": 1.1, "outer_atoms_move_out_from_slab_middle_A": [{"Se": 0.31}, {"Se": -0.77}]}, "ground_state": {"method": "r²SCAN+rVV10", "program": "dft", "energy_above_hull_meV_per_atom": 11, "magnetic_order": "none"}, "notes_on_the_results": {"notes": ["Once relaxed, the slab seems to have an electric field inside, which tilts its levels from one face to the other. So its levels are unreliable, and aren't given as values.", "Relaxing forms new In–Se bonds of 2.85 Å in place of severed ones.", "It moves Se atoms by up to 2.2 Å, so the values are of a face that has rearranged, and may no longer end as it was cut.", "The slab has no gap, because its faces have states of their own or charge passes between them. Moments or a larger reconstruction could open a gap and lower the energy.", "The surface stress isn't converged with thickness: a thinner slab gives 0.9 N/m.", "Another cut of this face, which the learned potential puts about as low or lower, wasn't calculated to the end or failed a check.", "The remaining notes are on the crystal's structure and ground state.", "At its size, the gap in r²SCAN+rVV10 is typically 20 to 40% too narrow, by our tests, and can be under half the real one."]}, "run_times": {"this_property": ["The learned potential PET-OMat, first guess at the structure, which DFT may not use (10 atoms): 9 s on 4 vCPUs (AMD EPYC).", "The learned potential PET-OMat, screening and relaxations of candidate slabs, 4 runs (at most 128 atoms): from 34 s (1 face) to 5.7 min (14 faces) on 16 vCPUs, summing to 8.6 min.", "r²SCAN+rVV10 relaxation in a fixed cell (50 atoms, 8 k-points, cell with vacuum, 4 steps): 6 s on one H100 GPU.", "r²SCAN+rVV10 relaxation in a fixed cell (80 atoms, 8 k-points, cell with vacuum, 6 steps): 2.7 min on 16 vCPUs (AMD EPYC).", "r²SCAN+rVV10 single point, 3 runs: from 31 s (10 atoms, 112 k-points) to 3.8 min (50 atoms, 8 k-points, cell with vacuum) on 4 vCPUs (Intel Xeon), summing to 5.0 min.", "r²SCAN+rVV10 single point, 4 runs: from 37 s (20 atoms, 56 k-points) to 2.0 min (80 atoms, 7 k-points, cell with vacuum) on 16 vCPUs, summing to 4.7 min.", "r²SCAN+rVV10 single point, 2 runs: 7 s (40 atoms, 104 k-points, cell with vacuum) and 7 s (20 atoms, 416 k-points) on one H100 GPU.", "r²SCAN+rVV10 single point with band energies, 2 runs (80 atoms, cell with vacuum): 3.2 min (8 k-points, bands at 17 k-points) and 3.6 min (7 k-points, bands at 15 k-points) on 16 vCPUs (AMD EPYC).", "HSE06 single point with band energies (10 atoms, 100 k-points, bands at 1 k-point): 37 s on 16 vCPUs (AMD EPYC).", "r²SCAN+rVV10 single point with band energies (10 atoms, 100 k-points, bands at 1 k-point): 10 s on 4 vCPUs (AMD EPYC).", "r²SCAN+rVV10 single point, 16 runs: from 17 s (50 atoms, 3 k-points, cell with vacuum) to 9.1 min (100 atoms, 28 k-points, cell with vacuum) on 16 vCPUs (AMD EPYC), summing to 41 min.", "r²SCAN+rVV10 single point (20 atoms, 15 k-points, cell with vacuum): 29 s on 4 vCPUs (AMD EPYC).", "HSE06 single point, 3 runs (cell with vacuum): from 68 s (20 atoms, 15 k-points) to 2.6 min (50 atoms, 4 k-points) on 16 vCPUs (AMD EPYC), summing to 6.4 min.", "r²SCAN+rVV10 relaxation in a fixed cell, 5 runs (cell with vacuum): from 27 s (20 atoms, 24 k-points, 6 steps) to 2.0 min (80 atoms, 6 k-points, 5 steps) on 16 vCPUs (AMD EPYC), summing to 5.4 min.", "Together these used 21 vCPU-hours and 20 s of an H100.", "These runs were for 7 cuts of its faces together."]}}